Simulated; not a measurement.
{"formula": "Zr2PdZn", "space_group": "P4/mmm", "property": "orbital make-up of the electronic states", "method": {"name": "r²SCAN, with Löwdin's projections of the states", "program": "our DFT code", "known_error": "In our tests on 61 crystals, our DFT code and VASP agreed within 0.05 eV on a centre and 1 point on a share nine times in ten, but another choice of orbitals often changes a share by 10 to 60% of itself, and typically moves a centre by 0.1 eV, or by 0.3 for an early metal's d and 0.7 for a metal's p."}, "notes": ["Our DFT code projects the states on free atoms' orbitals, made orthogonal by Löwdin's method, and our own script averages over energy, so counts and shares are approximate.", "A shell's centre is the mean energy of the middle 80% of its filled states, over all its element's atoms, and its marks are the means around their 10% and 90% points. Its count includes its share of the bonds, so a formally empty shell has one too.", "In our tests against measurement (in arXiv:1505.05245 and arXiv:2007.11150), r²SCAN put the d states of Zn and Cd 1.6 to 3.2 eV too high.", "Energies are from the Fermi level, and states are counted down to −12 eV, or −17 for Zr 4d and Zn 3d. A shell may have gaps between its marks, so its centre is a mean and needn't be a level. Weight in a distant band can pull a mark far out, and the centre too.", "Densities of states are of both spins, and are converged to about 5%, except beside narrow peaks and in dips. Those at the Fermi level are averaged over about 0.1 eV, so beside a steep edge they take in its tail.", "The rest of the states lies in shells that aren't named, such as most elements' outer s, or in no orbital, as between the atoms. Most metals' empty p shells aren't projected on, so their neighbours' counts and shares take in part of that weight."], "values": {"filled_shells": {"Zr 4d": {"electrons_per_atom": 3.2, "centre_eV": -2.09, "lower_mark_eV": -4.9, "upper_mark_eV": -0.3}, "Pd 4d": {"electrons_per_atom": 9.2, "centre_eV": -3.87, "lower_mark_eV": -4.7, "upper_mark_eV": -2.4}, "Zn 3d": {"electrons_per_atom": 9.9, "centre_eV": -7.45, "lower_mark_eV": -7.6, "upper_mark_eV": -7.3}}, "states_at_the_fermi_level_per_eV_per_atom": 0.78, "mean_states_per_eV_per_atom_in_ranges_from_the_fermi_level": {"−1.5 to 0 eV": 0.7, "−0.3 to 0 eV": 0.69, "0 to 0.3 eV": 0.93, "0 to 1.5 eV": 0.93}, "shares_at_the_fermi_level_percent": {"Zr 4d": 74, "Pd 4d": 12, "the rest": 14}, "states_at_the_fermi_level_per_eV_per_atom_of_its_element": {"Zr 4d": 1.16, "Pd 4d": 0.37, "Zn 3d": 0.012}}, "structure": {"cell": {"a": 3.391, "c": 6.413}, "sites": [["Zr", "2g", 0, 0, 0.2518], ["Pd", "1c", 0.5, 0.5, 0], ["Zn", "1d", 0.5, 0.5, 0.5]], "relaxed_in": "r²SCAN", "starting_structure": "a calculated one from the Alexandria database"}, "ground_state": {"method": "r²SCAN", "program": "our DFT code", "energy_above_hull_meV_per_atom": 59, "magnetic_order": "none"}, "notes_on_the_results": {"notes": ["Within 1.5 eV of the Fermi level the density of states, per eV and atom and averaged over about 0.1 eV, is highest (1.14) at +0.95 eV. Within 1.5 eV of the Fermi level it is lowest (0.55) at −1.25 eV."]}, "run_times": {"this_property": ["Our DFT code, r²SCAN single point with density of states (4 atoms, 726 k-points, 3,610-point k-mesh for the density of states): 16 s on 4 vCPUs (AMD EPYC)."]}}